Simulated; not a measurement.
{"formula": "Ca3AlSb3", "space_group": "Cmce", "property": "effective masses", "method": {"name": "r²SCAN+rVV10 without spin–orbit coupling or phonons, as the bare bands' conductivity masses, averaged over each edge's carriers at 300 K", "program": "The DFT code and BoltzTraP2 26.3.1", "known_error": "In our tests against HSE06 with spin–orbit coupling, r²SCAN's mean masses were 8% off for the electrons of 12 semiconductors and 13% off for the holes of nine, which were mostly too light."}, "notes": ["A carrier's mass is the harmonic mean over directions.", "The distance to the next band is the least at one k-point, among the states within 0.1 eV of the edge.", "Spin–orbit coupling on its heavy atoms can change the masses markedly.", "The remaining notes are on the crystal's structure and ground state.", "Without spin–orbit coupling, a narrow gap in r²SCAN+rVV10 of a compound of Sb, Te, Hg or Tl can be too wide as well as too narrow.", "With spin–orbit coupling a gap in r²SCAN+rVV10 is usually too narrow, so it needn't be nearer the real one than the gap without."], "caution": "The crystal's structure or ground state is in some doubt; see the notes after the results.", "values": {"electron_mass_mₑ": 0.48, "electron_masses_by_direction_mₑ": {"along b": 0.39, "along c": 0.45, "along a": 0.66}, "electron_density_of_states_mass_mₑ": 0.46, "effective_density_of_conduction_states_at_300_K_per_cm3": 8e+18, "conduction_bottom_at": "Γ", "distance_to_the_next_conduction_band_eV": 0.25, "hole_mass_mₑ": 0.68, "hole_masses_by_direction_mₑ": {"along c": 0.58, "along b": 0.73, "along a": 0.78}, "hole_density_of_states_mass_mₑ": 1.0, "effective_density_of_valence_states_at_300_K_per_cm3": 2.6e+19, "valence_top_at": "Γ", "distance_to_the_next_valence_band_eV": 0.0}, "structure": {"cell": {"a": 19.659, "b": 6.63, "c": 12.959}, "sites": [["Ca", "8f", 0, 0.1926, 0.1452], ["Ca", "16g", 0.1772, 0.2002, 0.8707], ["Al", "8d", 0.413, 0, 0], ["Sb", "8f", 0, 0.2222, 0.3875], ["Sb", "16g", 0.162, 0.2225, 0.6253]], "relaxed_in": "r²SCAN+rVV10", "starting_structure": "a calculated one from the Alexandria database"}, "ground_state": {"method": "r²SCAN+rVV10", "program": "dft", "energy_above_hull_meV_per_atom": 26, "magnetic_order": "none"}, "notes_on_the_results": {"notes": ["The remaining notes are on the crystal's structure and ground state.", "The crystal lies 26 meV per atom above another structure of this formula, one from the Materials Project in space group Pnma.", "The ground state's band edges weren't searched for again with spin–orbit coupling, so its gap with that may be too wide."]}, "run_times": {"this_property": ["r²SCAN+rVV10 single point with band energies, 6 runs (28 atoms, 45 k-points): from 14 s (bands at 23 k-points) to 1.7 min (bands at 320 k-points) on 16 vCPUs, summing to 6.5 min.", "BoltzTraP2, band interpolation and Boltzmann transport (28 atoms, 7 bands, 385 irreducible k-points): 6 s on 4 vCPUs (Intel Xeon).", "Together these used 1.7 vCPU-hours."]}}